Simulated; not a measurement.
{"formula": "Y2ZrRh3", "space_group": "P-3m1", "property": "orbital make-up of the electronic states", "method": {"name": "r²SCAN, with Löwdin's projections of the states", "program": "our DFT code", "known_error": "In our tests on 61 crystals, our DFT code and VASP agreed within 0.05 eV on a centre and 1 point on a share nine times in ten, but another choice of orbitals often changes a share by 10 to 60% of itself, and typically moves a centre by 0.1 eV, or by 0.3 for an early metal's d and 0.7 for a metal's p."}, "notes": ["Our DFT code projects the states on free atoms' orbitals, made orthogonal by Löwdin's method, and our own script averages over energy, so counts and shares are approximate.", "A shell's centre is the mean energy of the middle 80% of its filled states, over all its element's atoms, and its marks are the means around their 10% and 90% points. Its count includes its share of the bonds, so a formally empty shell has one too.", "Energies are from the Fermi level, and states are counted down to −12 eV, or −17 for Y 4d and Zr 4d. A shell may have gaps between its marks, so its centre is a mean and needn't be a level. Weight in a distant band can pull a mark far out, and the centre too.", "Densities of states are of both spins, and are converged to about 5%, except beside narrow peaks and in dips. Those at the Fermi level are averaged over about 0.1 eV, so beside a steep edge they take in its tail.", "The rest of the states lies in shells that aren't named, such as most elements' outer s, or in no orbital, as between the atoms. Most metals' empty p shells aren't projected on, so their neighbours' counts and shares take in part of that weight.", "The d shell of Y is wide enough to take in part of the neighbours' states, so its weight in the filled states and at the Fermi level can be too high."], "structure": {"cell": {"a": 4.743, "c": 5.91}, "sites": [["Y", "2d", "1/3", "2/3", 0.3352], ["Zr", "1a", 0, 0, 0], ["Rh", "1b", 0, 0, 0.5], ["Rh", "2d", "1/3", "2/3", 0.8585]], "relaxed_in": "r²SCAN", "starting_structure": "a calculated one from the Alexandria database"}, "values": {"filled_shells": {"Y 4d": {"electrons_per_atom": 2.0, "centre_eV": -2.8, "lower_mark_eV": -4.2, "upper_mark_eV": -0.8}, "Zr 4d": {"electrons_per_atom": 2.8, "centre_eV": -2.79, "lower_mark_eV": -4.1, "upper_mark_eV": -0.7}, "Rh 4d": {"electrons_per_atom": 8.4, "centre_eV": -2.76, "lower_mark_eV": -3.9, "upper_mark_eV": -1.5}}, "states_at_the_fermi_level_per_eV_per_atom": 0.58, "mean_states_per_eV_per_atom_in_ranges_from_the_fermi_level": {"−1.5 to 0 eV": 0.47, "−0.3 to 0 eV": 0.54, "0 to 0.3 eV": 0.64, "0 to 1.5 eV": 0.87}, "shares_at_the_fermi_level_percent": {"Rh 4d": 47, "Y 4d": 18, "Zr 4d": 18, "the rest": 16}, "states_at_the_fermi_level_per_eV_per_atom_of_its_element": {"Y 4d": 0.32, "Zr 4d": 0.64, "Rh 4d": 0.55}}, "ground_state": {"method": "r²SCAN", "program": "our DFT code", "energy_above_hull_meV_per_atom": 34, "magnetic_order": "none"}, "notes_on_the_results": {"notes": ["Within 1.5 eV of the Fermi level the density of states, per eV and atom and averaged over about 0.1 eV, is highest (1.22) at +1.35 eV. Within 1.5 eV of the Fermi level it is lowest (0.33) at −0.65 eV."]}, "run_times": {"this_property": ["Our DFT code, r²SCAN single point with density of states (6 atoms, 486 k-points, 2,816-point k-mesh for the density of states): 11 s on 16 vCPUs (AMD EPYC)."]}}